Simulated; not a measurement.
{"formula": "FeRhP6", "space_group": "C2/m", "property": "magnetic moments under pressure", "method": {"name": "r²SCAN, from cells of slightly less and more volume with the shape and atoms relaxed, at 0 K", "program": "dft", "known_error": "In our tests of r²SCAN on three strongly magnetic metals, the net moment's fall with pressure was within 12% of the measured one in two of them, but three times too small in YFe₂, and in 29 crystals whose d ln m/d ln V was 1 or more, another meta-GGA found no magnetic order in half, and typically differed by a factor of two in the rest."}, "notes": ["The remaining notes are on the crystal's structure and ground state.", "r²SCAN puts the magnetic metals Cr, Fe and Co too low in energy beside many of their compounds, so one that has been made can seem unstable, most of all where that element is among its competing phases.", "r²SCAN can give a metal moments that are too large, or that the real one lacks, and can choose the wrong order."], "caution": "Some of these results are doubtful; see the notes after them.", "structure": {"cell": {"a": 11.128, "b": 7.9, "c": 7.885, "beta": 134.78}, "sites": [["Fe", "4e", 0.25, 0.25, 0], ["Rh", "4f", 0.25, 0.25, 0.5], ["P", "4i", 0.138, 0, 0.2807], ["P", "4i", 0.1458, 0, 0.9971], ["P", "8j", 0.0078, 0.3543, 0.6502], ["P", "8j", 0.1463, 0.3579, 0.1383]], "relaxed_in": "r²SCAN", "starting_structure": "a calculated one from the Alexandria database"}, "values": {"log_moment_slope_with_log_volume": 5.3, "hydrostatic_bulk_modulus_GPa": 139}, "ground_state": {"method": "r²SCAN", "program": "dft", "energy_above_hull_meV_per_atom": 44, "magnetic_order": "antiferromagnetic"}, "notes_on_the_results": {"notes": ["With 2% less and more volume (steps of 0.02 in ln V), and the shape and atoms relaxed, in the same magnetic order, the pressure changes by +2.86 and −2.68 GPa, which is a bulk modulus of 139 GPa. Each 1% of volume changes a by 0.36%, b by 0.34% and c by 0.34%, and the angles too.", "The integral of the spin density's size, which is 0.14 μB per atom, changes by −12.13% when squeezed and by +9.09% when stretched, so d ln m/d ln V is 5.30.", "Its elastic constants didn't settle whether the structure is mechanically stable, and these results are for it with its symmetry kept.", "The remaining notes are on the crystal's structure and ground state.", "The ground state's bands, in r²SCAN, touch or overlap only slightly, and that functional can close a real gap."]}, "run_times": {"this_property": ["r²SCAN relaxation in a fixed cell, 7 runs (32 atoms, 200 k-points, spin-polarised): from 81 s (2 steps) to 5.8 min (5 steps) on 16 vCPUs, summing to 22 min."]}}